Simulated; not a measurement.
{"subject": "Diffusion of one In adatom at a B step (with a triangular microfacet) of fcc Co(111)", "series": ["Adatoms at a B step (with a triangular microfacet) of fcc Co(111), in which the adatom changes", "In adatoms at a B step (with a triangular microfacet) of metals' close-packed faces, in which the substrate's metal changes"], "substrate": "The cell has Co₉₆ and one adatom, in 10.06 × 11.80 Å at 90°, and is 24.5 Å high. It was cut from the fcc crystal (a = 3.557 Å in RPBE), with close-packed rows along x, and its lowest 48 atoms are held. The slab is the vicinal (3 3 2) face, whose straight steps have no kinks and lie only five or six rows apart. In RPBE the slab's moments of over 0.3 μB are all parallel. The clean slab was relaxed in each semilocal method, also from one random shake, which found nothing lower by over 0.02 eV. No other reconstruction was tried, whatever the real face does.", "method": {"RPBE": "Plane-wave PAW in the DFT code, with a cutoff of 420 eV (the middle of a smooth one), 3 × 3 k-points centred on Γ, Gaussian smearing of 0.15 eV extrapolated to zero, and a dipole correction. Spin is collinear, with a free moment. Each site and saddle is converged to 0.03 eV/Å on DFT's own forces, and each saddle's DFT curvature along its path is negative or nearly zero, unless a doubt says otherwise. Forces had an SCF tolerance of 1e-6 eV an atom, which is looser than the default. Each energy had the default, and the program's search for lower electronic states. In a magnetic slab that search keeps the order of the slab's moments.", "r²SCAN+rVV10": "Converged in the same way at its own lattice constant (-1.5%), with a cutoff of 510 eV. It had a search of its own, from RPBE's paths.", "search": "The learned potential PET-OMat-S v1.0.0, corrected to this case's 48 RPBE points, proposed the structures. From 17 unlike places it found 4 sites and traced 3 paths between sites, and 4 exchanges with one surface atom, of which DFT followed the lowest if it came within about 0.6 eV of the hops. Every energy here is DFT's, but which sites a saddle joins, and the stability of each point in other directions, rest on that corrected potential.", "left_out": "The energies have no zero-point or thermal part, and no spin–orbit coupling. The cell is neutral, and the surface has no defects but those named."}, "known_errors": ["Against 5 measured barriers along steps, r²SCAN+rVV10's median error is 35% (0.27 eV), and against 10 measured Ehrlich–Schwoebel barriers it is 0.15 eV (120% of their mean size), with 0.68 eV the worst. PBEsol's are 39% and 136%, and RPBE's 30% and 98%. Always guessing the median measured value would err by 18% and 0.05 eV (44%), so both miss our marks. It was noticed afterwards that one measured descent probably counts from a trap at the step's brink. Counted so, r²SCAN+rVV10's median error falls to 0.10 eV (85%), which still misses. Real steps have kinks, at which descent can be easier. On flat faces, mostly of metals, r²SCAN+rVV10's barriers have a median error of 26% against 87 measurements, which misses our mark of 20%.", "Against 26 measured adsorption energies of metal atoms, nearly all on metals, r²SCAN+rVV10's median error is 26% (0.53 eV; always guessing the measured median gives 15%), and it binds too strongly in 21. That misses our mark of 10%.", "A harder search from other starts, begun on another potential, was made for 7 random cases of this sort (1 slower one had not ended, and may do worse). It changed none of 27 barriers by over 0.03 eV, and 1 more had a value in only one of the searches. Rearranged structures are only met by chance, and it met one over 0.1 eV below the usual search's lowest in none of those cases.", "In 4 random cases at steps, one more layer with a finer k-mesh and more vacuum changed barriers by a mean of 0.02 eV (4% of their mean size) and at most 0.05 eV, and adsorption energies by a mean of 0.01 eV (1% or less of their mean size) and at most 0.01 eV. It changed one case's Ehrlich–Schwoebel barriers by more, from +0.09 to -0.06 eV by a hop, and from -0.07 to -0.16 by exchange. Wider terraces weren't tried. "], "meanings": "An adsorption energy is from the clean slab and the free atom, and is negative where the atom binds. The terrace's hop runs along the step, between the first and second rows behind the edge's own. A barrier for descending counts from the lowest site at the brink, or from the terrace's if the brink has none. An Ehrlich–Schwoebel barrier is the descent's saddle less that of the terrace's hop. In an exchange the adatom takes the place of an atom of the edge, and pushes it out to the step's foot. Exchange on the terrace and along the foot isn't covered, though on some (100) faces it is the terrace's easier move.", "doubts": ["Some of these results are doubtful; see the notes after them."], "energies_eV": {"barrier for hopping on the terrace": {"RPBE": 0.02, "r²SCAN+rVV10": 0.033}, "barrier for hopping along the step's foot": {"RPBE": 0.127, "r²SCAN+rVV10": 0.245}, "barrier for descending by a hop": {"r²SCAN+rVV10": 0.466}, "Ehrlich–Schwoebel barrier, by a hop": {"RPBE": 0.303, "r²SCAN+rVV10": 0.433}, "barrier for descending by exchange": {"r²SCAN+rVV10": 0.415}, "Ehrlich–Schwoebel barrier, by exchange": {"RPBE": 0.528, "r²SCAN+rVV10": 0.382}, "energy at the step's foot, from the terrace": {"RPBE": -0.272, "r²SCAN+rVV10": -0.505}, "adsorption energy at the step's foot": {"RPBE": -2.761, "r²SCAN+rVV10": -3.769}}, "rates_per_second": {"about": "At 25, 100, 250 and 400 °C, for crossing one copy of that saddle from the site that its barrier counts from, by transition-state theory with no tunnelling or recrossing. Every method takes RPBE's prefactors, which treat the adatom alone, on a held slab, as a quantum harmonic oscillator. The prefactors haven't been checked against measurements, and an error of 0.1 eV in a barrier changes a rate 49-fold at 25 °C and 5.6-fold at 400 °C.", "hopping on the terrace": {"prefactor": "6.3e11, 6.3e11, 6.3e11, 6.3e11 (from vibrations of 0.8, 0.8 and 2.6 THz at the site, and 1.0 and 2.7 THz across the saddle)", "RPBE": "2.9e11, 3.4e11, 4.0e11, 4.4e11", "r²SCAN+rVV10": "1.7e11, 2.2e11, 3.0e11, 3.5e11"}, "hopping along the step's foot": {"prefactor": "1.2e12, 1.2e12, 1.2e12, 1.2e12 (from vibrations of 1.3, 2.4 and 2.8 THz at the site, and 2.5 and 2.8 THz across the saddle)", "note": "The barrier is under 3 kT from 250 °C in RPBE. The motion is then no longer by separate hops, and the rate is only a scale.", "RPBE": "8.9e9, 2.4e10, 7.4e10, 1.4e11", "r²SCAN+rVV10": "9.0e7, 6.1e8, 5.4e9, 1.8e10"}, "descending by a hop": {"prefactor": "6.3e11, 6.3e11, 6.3e11, 6.3e11 (assumed to be that for hopping on the terrace, so these rates may be tenfold off or more)", "RPBE": "1.6e8, 8.3e8, 5.5e9, 1.6e10", "r²SCAN+rVV10": "8.3e3, 3.2e5, 2.0e7, 2.0e8"}, "descending by exchange": {"prefactor": "6.3e11, 6.3e11, 6.3e11, 6.3e11 (assumed to be that for hopping on the terrace, so these rates may be tenfold off or more)", "RPBE": "2.4e4, 7.4e5, 3.7e7, 3.2e8", "r²SCAN+rVV10": "6.0e4, 1.6e6, 6.3e7, 4.9e8"}}, "sites_and_saddles_in_RPBE": {"terrace site": {"nearest_neighbours_A": "2 Co at 2.78, 1 Co at 2.80", "distance_beyond_the_edge's_row_A": -2.79, "height_over_the_edge's_row_A": 2.43, "most_displaced_atom_of_the_slab": "Co, by 0.01 Å", "adatom's_Bader_charge_e": 0.35, "adatom's_Hirshfeld_moment_muB_along_the_top_layer's": -0.2, "change_in_the_work_function_eV": -0.31, "atoms_around_the_adatom_A": "In 0.00 0.00 0.00; Co 1.25 1.09 -2.23; Co -1.27 1.09 -2.22; Co -0.01 -1.05 -2.60; Co -0.01 3.16 -1.91; Co 2.50 -1.04 -2.60; Co -2.52 -1.04 -2.60"}, "saddle on the terrace": {"energy_over_the_terrace_site_eV": 0.02, "nearest_neighbours_A": "1 Co at 2.72, 1 Co at 2.74, 1 Co at 3.13", "distance_beyond_the_edge's_row_A": -3.24, "height_over_the_edge's_row_A": 2.45, "most_displaced_atom_of_the_slab": "Co, by 0.03 Å", "adatom's_Bader_charge_e": 0.36, "adatom's_Hirshfeld_moment_muB_along_the_top_layer's": -0.21, "change_in_the_work_function_eV": -0.31, "adatom's_rough_share_of_the_motion_along_the_path": 1.0, "atoms_around_the_adatom_A": "In 0.00 0.00 0.00; Co -0.51 1.54 -2.18; Co 0.76 -0.61 -2.56; Co -1.75 -0.60 -2.53; Co 1.99 1.51 -2.14; Co -3.02 1.52 -2.16; Co -0.50 -2.73 -2.91; Co 0.76 3.62 -1.86; Co 3.27 -0.60 -2.54"}, "site at the brink": {"energy_over_the_terrace_site_eV": 0.109, "nearest_neighbours_A": "1 Co at 2.67, 1 Co at 2.85, 1 Co at 2.88", "distance_beyond_the_edge's_row_A": -0.92, "height_over_the_edge's_row_A": 2.41, "most_displaced_atom_of_the_slab": "Co, by 0.03 Å", "adatom's_Bader_charge_e": 0.33, "adatom's_Hirshfeld_moment_muB_along_the_top_layer's": -0.16, "change_in_the_work_function_eV": -0.31, "atoms_around_the_adatom_A": "In 0.00 0.00 0.00; Co -0.03 -0.78 -2.56; Co 1.22 1.32 -2.21; Co -1.29 1.32 -2.21; Co 2.47 -0.76 -2.51; Co -2.53 -0.76 -2.51"}, "saddle of the descent by a hop": {"energy_over_the_terrace_site_eV": 0.323, "nearest_neighbours_A": "2 Co at 2.69", "distance_beyond_the_edge's_row_A": 1.3, "height_over_the_edge's_row_A": 1.98, "most_displaced_atom_of_the_slab": "Co, by 0.03 Å", "adatom's_Bader_charge_e": 0.35, "adatom's_Hirshfeld_moment_muB_along_the_top_layer's": -0.16, "change_in_the_work_function_eV": -0.37, "adatom's_rough_share_of_the_motion_along_the_path": 0.95, "atoms_around_the_adatom_A": "In 0.00 0.00 0.00; Co 1.25 -0.94 -2.18; Co -1.27 -0.94 -2.18; Co -0.01 -3.02 -2.48; Co -0.01 0.24 -3.91; Co 3.75 -0.93 -2.16; Co -3.77 -0.93 -2.16"}, "saddle of the descent by exchange": {"energy_over_the_terrace_site_eV": 0.548, "nearest_neighbours_A": "1 Co at 2.67, 2 Co at 2.71", "distance_beyond_the_edge's_row_A": -0.7, "height_over_the_edge's_row_A": 2.0, "most_displaced_atom_of_the_slab": "Co, by 0.90 Å, with its neighbours 2 Co at 2.30, 1 Co at 2.60, 1 Co at 2.61, 1 In at 2.67, 1 Co at 2.70 Å", "adatom's_Bader_charge_e": 0.24, "adatom's_Hirshfeld_moment_muB_along_the_top_layer's": -0.11, "change_in_the_work_function_eV": -0.24, "adatom's_rough_share_of_the_motion_along_the_path": 0.19, "atoms_around_the_adatom_A": "In 0.00 0.00 0.00; Co 0.00 1.94 -1.84; Co 1.25 -1.07 -2.15; Co -1.25 -1.07 -2.15; Co 2.44 1.02 -1.83; Co -2.44 1.02 -1.83; Co 0.00 0.08 -3.94; Co 0.00 -3.20 -2.54"}, "site at the step's foot": {"energy_over_the_terrace_site_eV": -0.272, "nearest_neighbours_A": "1 Co at 2.75, 1 Co at 2.76, 1 Co at 2.80, 1 Co at 2.81, 1 Co at 2.87", "distance_beyond_the_edge's_row_A": 2.48, "height_over_the_edge's_row_A": 0.4, "most_displaced_atom_of_the_slab": "Co, by 0.04 Å", "adatom's_Bader_charge_e": 0.29, "adatom's_Hirshfeld_moment_muB_along_the_top_layer's": -0.09, "change_in_the_work_function_eV": -0.08, "atoms_around_the_adatom_A": "In 0.00 0.00 0.00; Co 1.26 0.95 -2.26; Co -1.29 0.95 -2.25; Co 1.25 -2.38 -0.79; Co -1.27 -2.38 -0.79; Co -0.01 -1.22 -2.60; Co -0.01 3.05 -1.87; Co 2.50 -1.21 -2.56; Co -2.52 -1.21 -2.56"}, "saddle along the step's foot": {"energy_over_the_terrace_site_eV": -0.145, "nearest_neighbours_A": "1 Co at 2.60, 1 Co at 2.64", "distance_beyond_the_edge's_row_A": 2.52, "height_over_the_edge's_row_A": 0.48, "most_displaced_atom_of_the_slab": "Co, by 0.11 Å", "adatom's_Bader_charge_e": 0.34, "adatom's_Hirshfeld_moment_muB_along_the_top_layer's": -0.11, "change_in_the_work_function_eV": -0.11, "adatom's_rough_share_of_the_motion_along_the_path": 0.99, "atoms_around_the_adatom_A": "In 0.00 0.00 0.00; Co 0.00 0.97 -2.42; Co 0.00 -2.50 -0.86; Co -1.24 -1.23 -2.63; Co 1.25 -1.23 -2.63; Co -2.50 0.91 -2.34; Co 2.51 0.91 -2.33; Co -2.49 -2.40 -0.89; Co 2.50 -2.40 -0.89; Co -1.26 3.04 -1.98; Co 1.27 3.04 -1.98"}}, "clean_surface": {"work_function_eV": {"RPBE": 4.58, "r²SCAN+rVV10": 4.95}, "largest_Hirshfeld_moment_of_an_atom_muB": {"RPBE": 1.91, "r²SCAN+rVV10": 1.96}}, "free_atom": {"moment_muB": {"RPBE": 1.0, "r²SCAN+rVV10": 1.0}}, "notes_on_the_results": {"doubts": ["For the saddle of the descent by exchange, the program warned in r²SCAN+rVV10 that it couldn't confirm the electronic state as the lowest."]}, "run_times": ["r²SCAN+rVV10 relaxation of a bulk metal in the DFT code (1 atoms): 13 s on 8 vCPUs (AMD EPYC).", "r²SCAN+rVV10 relaxation of a clean slab (96 atoms): 3,658 s on 16 vCPUs (Intel Xeon).", "RPBE relaxation of a bulk metal in the DFT code (1 atoms): 6 s on 8 vCPUs (AMD EPYC).", "RPBE relaxation of a clean slab, 2 runs (96 atoms): 119 to 541 s each on 16 vCPUs (Intel Xeon).", "search for sites and paths on the learned potential PET-OMat-S v1.0.0 (97 atoms): 190 s on 8 vCPUs (Intel Xeon).", "RPBE single points that steer the search in the DFT code, 11 runs (97 atoms): 14 to 21 s each on one H100.", "search for sites and paths on the learned potential PET-OMat-S v1.0.0, corrected to the DFT points so far, 7 runs (97 atoms): 186 to 359 s each on 8 vCPUs (Intel Xeon).", "RPBE points that settle a minimum, and its search for lower states, in the DFT code, 5 runs (97 atoms): 37 to 82 s each on one H100.", "RPBE points that settle a saddle, and its search for lower states, in the DFT code, 5 runs (97 atoms): 40 to 70 s each on one H100.", "RPBE single point of a clean slab, with the search for lower states, in the DFT code (96 atoms): 394 s on 16 vCPUs (AMD EPYC).", "RPBE states of a free atom in the DFT code (1 atoms): 86 s on 8 vCPUs (AMD EPYC).", "RPBE single points for the adatom's vibrations in the DFT code, 6 runs (97 atoms): 31 to 48 s each on one H100.", "r²SCAN+rVV10 single point of a clean slab, with the search for lower states, in the DFT code (96 atoms): 2,078 s on 16 vCPUs (Intel Xeon).", "r²SCAN+rVV10 states of a free atom in the DFT code (1 atoms): 201 s on 8 vCPUs (AMD EPYC).", "r²SCAN+rVV10 points that settle a minimum, and its search for lower states, in the DFT code, 4 runs (97 atoms): 83 to 197 s each on one H100.", "r²SCAN+rVV10 points that settle a saddle, and its search for lower states, in the DFT code, 5 runs (97 atoms): 145 to 177 s each on one H100.", "r²SCAN+rVV10 single points that steer the search in the DFT code, 3 runs (97 atoms): 56 to 129 s each on one H100."]}